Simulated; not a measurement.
{"formula": "Rb2Y2USe6", "space_group": "C2/m", "property": "Bader charges", "method": {"name": "r²SCAN+rVV10, with Bader's analysis of the density", "program": "our DFT code", "known_error": "In our tests on over 100 crystals, our DFT code's and VASP's mean charges of an element differed by 0.01 e in the median, and by about 0.3 e at most, in perchlorates, where our DFT code's match a calculation with all the electrons."}, "notes": ["A Bader charge is not an oxidation state: in a salt it's usually smaller, and in an alloy it also counts how the atoms share the space.", "Our own script averages the atoms' charges, and gives any maximum of the density on a bond between two like atoms of a non-metal or metalloid to those atoms.", "The values leave out spin–orbit coupling.", "The remaining notes are on the crystal's structure and ground state.", "A partly filled 5f shell has several states in r²SCAN, and a calculation can end in one that is up to 0.1 eV per atom above the lowest, with another gap and another ranking of the magnetic orders.", "The ground state's moments on uranium are the spins alone, without the orbital moments that spin–orbit coupling brings. The real moments on uranium, and their order, may be quite different, or they may vanish.", "r²SCAN puts the filled 5f levels of uranium too high and the empty ones too low, so the real gap may be much wider than r²SCAN's.", "r²SCAN+rVV10 can choose the wrong magnetic order, or give one to a crystal that really has none."], "caution": "The crystal's structure or ground state is in some doubt; see the notes after the results.", "structure": {"cell": {"a": 7.194, "b": 12.496, "c": 8.396, "beta": 106.87}, "sites": [["Rb", "4g", 0, 0.1678, 0], ["Y", "4h", 0, 0.3331, 0.5], ["U", "2c", 0, 0, 0.5], ["Se", "4i", 0.2653, 0, 0.306], ["Se", "8j", 0.2309, 0.1656, 0.6945]], "relaxed_in": "r²SCAN+rVV10", "starting_structure": "a calculated one from the Alexandria database"}, "values": {"mean_charges_e": {"Rb": 0.81, "Y": 1.97, "U": 2.01, "Se": -1.26}, "mean_basin_volumes_Å3": {"Rb": 29.3, "Y": 15.3, "U": 20.8, "Se": 39.2}}, "ground_state": {"method": "r²SCAN+rVV10", "program": "our DFT code", "energy_above_hull_meV_per_atom": null, "magnetic_order": "ferromagnetic", "kind_of_order_is_decided_in_this_method": false}, "notes_on_the_results": {"notes": ["The basins leave out 4% of the cell, where the density is under 0.001 electrons per bohr³.", "The remaining notes are on the crystal's structure and ground state.", "The magnetic order is undecided, since the lowest states are too close to rank with confidence. The spins lie 7.2 Å or more apart and hardly couple, so they would be paramagnetic at all but the lowest temperatures.", "The gap depends on the order: in r²SCAN+rVV10 and on the same k-points, another state, with opposed spins and no net moment, has a gap that is 0.14 eV wider.", "An order of the f orbitals strains the crystal by up to 0.3%, which is averaged out in the structure that is given.", "The f electrons can settle in several states here, and a plain start needn't reach the lowest. So after a first relaxation and search of the magnetic orders, our DFT code searched for it, on coarse settings and with no symmetry imposed. The r²SCAN+rVV10 structure and order were then found again, starting from that search's orbitals, which have less symmetry than the structure that is given, as the final ones may. A lower state may still exist, as in a larger cell. The crystal isn't compared with competing phases, since their orbitals weren't searched in that way. The ground state wasn't run with spin–orbit coupling."]}, "run_times": {"this_property": ["Our DFT code, r²SCAN+rVV10 single point with Bader charges (11 atoms, 120 k-points, spin-polarised): 5.5 min on 4 vCPUs (Intel Xeon)."]}}